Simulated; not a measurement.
{"formula": "CrPd9Cu2", "space_group": "P4/mmm", "property": "relaxed structure and formation energy", "method": {"name": "r²SCAN", "program": "dft", "known_error": "On magnetic metals in our tests, it missed measured formation enthalpies by 0.08 eV per atom and volumes by 2% on average. Its competing phases and elements may have used any of our builds. Put on one zero, their energies agreed within 0.13 meV per atom in nine of ten, but about one magnetic run in fifty ended in another state."}, "notes": ["A learned potential took the relaxation's first steps, and DFT finished it. No distortion of lower symmetry was looked for, except any that an order of spins or orbitals brings, so the crystal may be unstable against one.", "The hull is built from a list of measured and predicted phases of these elements, in the same method. Most of those were relaxed by a learned potential and then loosely by DFT, which in a few left the potential's cell as it was.", "In our tests the cohesive energies of 22 transition metals missed by 0.4 eV per atom on average, and a compound carries its elements' errors in proportion.", "The states at the Fermi level are averaged over about 0.1 eV.", "A label such as Pd1 counts that element's sites, in the structure's order.", "The formation energy is relative to antiferromagnetic bcc Cr, fcc Pd (ferromagnetic in r²SCAN, unlike the real metal; the moments lower that metal by about 10 meV per Pd atom) and fcc Cu.", "Our list of phases has no other structure of this formula, so none was compared.", "r²SCAN puts the magnetic metals Cr, Fe and Co too low in energy beside many of their compounds, so one that has been made can seem unstable, most of all where that element is among its competing phases. In our tests, the formation energies of CoSb, Co₂P, Zr₂Co, HfCo₂, FeGe, FeSi and Cr₃Si lay about 0.1 to 0.2 eV per atom above measured ones, but those of Pt's alloys with Cr or Fe (CrPt₃, FePt, FePt₃ and Fe₃Pt) lay about as far below.", "r²SCAN can give a metal moments that are too large, or that the real one lacks, and can choose the wrong order."], "structure": {"cell": {"a": 3.86, "c": 11.546}, "sites": [["Cr", "1a", 0, 0, 0], ["Pd", "1c", 0.5, 0.5, 0], ["Pd", "2e", 0, 0.5, 0.5], ["Pd", "2h", 0.5, 0.5, 0.3345], ["Pd", "4i", 0, 0.5, 0.1688], ["Cu", "2g", 0, 0, 0.3357]], "relaxed_in": "r²SCAN", "before_relaxation": {"source": "a calculated one from the Alexandria database", "space_group": "P4/mmm", "cell": {"a": 3.897, "c": 11.685}, "sites": [["Cr", "1a", 0, 0, 0], ["Pd", "1c", 0.5, 0.5, 0], ["Pd", "2e", 0, 0.5, 0.5], ["Pd", "2h", 0.5, 0.5, 0.3337], ["Pd", "4i", 0, 0.5, 0.167], ["Cu", "2g", 0, 0, 0.3351]]}}, "values": {"formation_energy_eV_per_atom": -0.09, "energy_above_hull_meV_per_atom": 9, "cohesive_energy_eV_per_atom": 4.11, "band_gap_eV": 0.0, "states_at_fermi_level_per_eV_per_atom": 1.23, "unenhanced_sommerfeld_coefficient_mJ_per_K2_per_mol_of_atoms": 2.9, "density_g_per_cm3": 10.97, "volume_Å3_per_atom": 14.34, "magnetic_order": "antiferromagnetic", "kind_of_order_is_decided_in_this_method": true, "net_moment_μB_per_formula_unit": 0.0, "dimensions_of_bonding": 3, "is_polar": false, "nearest_neighbours_Å": {"Pd–Cu": 2.71, "Pd–Pd": 2.72, "Cr–Pd": 2.73}, "neighbours": {"Cr": "12 Pd (4 at 2.73 and 8 at 2.74 Å) [cuboctahedron]", "Pd1": "4 Cr at 2.73 Å and 8 Pd at 2.74 Å [cuboctahedron]", "Pd2": "4 Cu at 2.71 Å and 8 Pd (4 at 2.72 and 4 at 2.73 Å) [cuboctahedron]", "Pd3": "8 Pd at 2.72 Å and 4 Cu at 2.73 Å [cuboctahedron]", "Pd4": "8 Pd (2 at 2.72, 4 at 2.73 and 2 at 2.74 Å), 2 Cu at 2.73 Å and 2 Cr at 2.74 Å [cuboctahedron]", "Cu": "12 Pd (4 at 2.71 and 8 at 2.73 Å) [cuboctahedron]"}, "shortest_distances_of_other_pairs_Å": {"Cu–Cu": 3.79, "Cr–Cr": 3.86, "Cr–Cu": 3.88}, "lowest_mixture_of_other_formulas": [{"formula": "CrPd8", "space_group": "I4/mmm", "share_of_atoms": 0.6, "formation_energy_eV_per_atom": -0.078, "structure_is_from": "OQMD"}, {"formula": "PdCu", "space_group": "Pm-3m", "share_of_atoms": 0.333, "formation_energy_eV_per_atom": -0.124, "structure_is_from": "the Materials Project"}, {"formula": "CrPd3", "space_group": "Pm-3m", "share_of_atoms": 0.067, "formation_energy_eV_per_atom": -0.161, "structure_is_from": "the Materials Project"}], "energy_above_that_mixture_meV_per_atom": 9}, "run_times": {"relaxation_and_ground_state": ["The learned potential PET-OMat, first guess at the structure, which DFT may not use (12 atoms): 10 s on 4 vCPUs (AMD EPYC).", "r²SCAN single point, 2 runs (12 atoms, spin-polarised): 17 s (50 k-points) and 35 s (256 k-points, light settings) on 4 vCPUs (AMD EPYC).", "r²SCAN single point, 7 runs (spin-polarised): from 13 s to 29 s (both of those: 24 atoms, 128 k-points, light settings) on 16 vCPUs (AMD EPYC), summing to 2.6 min.", "r²SCAN relaxation (12 atoms, 256 k-points, spin-polarised, 5 steps): 19 s on 16 vCPUs (AMD EPYC).", "r²SCAN single point with band energies (24 atoms, 243 k-points, bands at 65 k-points, spin-polarised): 50 s on 16 vCPUs (AMD EPYC).", "Together these used 64 vCPU-minutes."]}}